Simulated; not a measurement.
{"formula": "Cu2SnS3", "space_group": "Cc", "property": "point defect", "of": {"defect": "Sb on Sn's site"}, "method": {"name": "HSE06 supercell at one k-point, with the atoms held where r²SCAN left them after a search in PBEsol, and corrected for its size", "program": "VASP 6.6.1, with our DFT code for the band gap and the permittivities, our DFT code for the step to the valence-band top, and pydefect 0.10.1 for the correction", "known_error": "Twenty donors' levels were 0.13 eV from measured ones on average, but the eight deeper than 0.1 eV were 0.3 off and the worst 1.2; those tests had no host whose gap r²SCAN closes. Any check of this hybrid's levels against measurement, here or in the notes, used r²SCAN's step from the supercell's highest filled level to the valence-band top. None was repeated with the hybrid's own step, which is used here. That step is calculated in our DFT code, and is taken to be the same in VASP."}, "notes": ["Charges from +1 to −1 were calculated, in a supercell of 48 atoms whose images lie 10.2 Å apart. There, at one mean-value k-point, away from Γ, VASP relaxed eight defect structures with PBEsol, and then, with r²SCAN, the best at each charge that the defect held. A relaxation stops, often at its first step in the second functional, once it is predicted to gain under 4 meV more in the first or 8 meV in the second, and that gain is counted. One that runs out of steps may have up to 50 meV left. The size correction (after Kumagai and Oba) uses a static permittivity of 13.9 to 14.7 by axis, from our DFT code's perturbation theory with r²SCAN. That functional gives this crystal next to no gap, so the permittivity is a rough one, from a coarse k-mesh that avoids the points of high symmetry.", "Only the nearest neighbours are listed, so longer bonds may be left out.", "The values leave out spin–orbit coupling.", "The remaining notes are on the crystal's structure and ground state.", "r²SCAN puts Cu's and Ag's filled d levels too high, so such a compound's gap is typically 0.6 to 1.1 eV too narrow, and can close."], "caution": "Some of these results are doubtful; see the notes after them.", "values": {"host_band_gap_eV": 0.57, "stable_charges": [0, -1], "further_charges_may_be_stable": true, "transition_levels": [{"charges": "0/-1", "above_valence_band_eV": null, "below_conduction_band_eV": null}]}, "structure": {"cell": {"a": 6.642, "b": 11.502, "c": 6.665, "beta": 109.64}, "sites": [["Cu", "4a", 0, 0.0819, 0], ["Cu", "4a", 0.0098, 0.2477, 0.4995], ["Sn", "4a", 0.0211, 0.4072, 0.0168], ["S", "4a", 0.371, 0.0904, 0.1171], ["S", "4a", 0.3756, 0.2606, 0.6352], ["S", "4a", 0.4062, 0.4155, 0.1353]], "relaxed_in": "r²SCAN", "starting_structure": "a measured one from the Crystallography Open Database"}, "ground_state": {"method": "r²SCAN", "program": "our DFT code", "energy_above_hull_meV_per_atom": 19, "magnetic_order": "none"}, "notes_on_the_results": {"notes": ["VASP then ran HSE06 on two of the defect's structures and on the perfect cell, with the atoms held. Those are the states that were stable in r²SCAN or might become so, and the hybrid hasn't tested any other charge. The valence-band top is the perfect cell's highest level, moved by HSE06's own step from its k-point to the true top, and the gap of 0.6 eV is HSE06's by our DFT code. The step from the perfect cell's highest filled level to the valence-band top is 0.11 eV, by two HSE06 runs in our DFT code on r²SCAN's structures: the perfect supercell at its one k-point, and the crystal's own cell on a k-mesh. Having only one k-point shifts that level, usually downwards through the exact exchange, and counting the step from it cancels that error.", "A carrier that is widely spread in r²SCAN isn't shown to be localised in the hybrid. In so small a cell its exchange with itself and the size correction then make its level too deep, so that isn't settled. In our tests such acceptors came out 0.15 to 0.35 eV deeper than measured.", "As the Fermi level rises through the gap, the defect's charge goes from 0 to −1. (0/−1) isn't settled, and came out 0.28 eV above the valence-band top and 0.30 eV below the conduction-band bottom. No positive state was found to be stable in the gap.", "Counting from the valence-band top, the study from r²SCAN's energies, in the same gap, has (0/−1) not settled.", "At a charge of 0, with one unpaired electron and 43% of the atoms' spin on three S and one Sb, it has 4 S at 2.49 to 2.86 Å, where Sn had 4 S at 2.41 to 2.52 Å. At a charge of −1, it has 4 S at 2.49 to 2.97 Å, where Sn had 4 S at 2.41 to 2.52 Å.", "The study in r²SCAN has this doubt. By a count of its electrons it could be a donor, but no run at a positive charge gave a state that is counted. r²SCAN's valence band lies above HSE06's, and may cover a donor level. So any level near that band may be wrong, and a positive charge may be stable."]}, "run_times": {"this_property": ["Our DFT code, r²SCAN single point, 2 runs (12 atoms): 12 s (36 k-points) and 23 s (180 k-points) on 4 vCPUs (AMD EPYC).", "Our DFT code, HSE06 single point with band energies, 2 runs (12 atoms, 4×4×4 k-mesh): 2.0 min (bands at 4 k-points) and 2.3 min (bands at 5 k-points) on 16 vCPUs (AMD EPYC).", "Our DFT code, HSE06 single point (12 atoms, 4×4×4 k-mesh): 76 s on 16 vCPUs (AMD EPYC).", "Our DFT code, r²SCAN single point with band energies (12 atoms, 84 k-points, bands at 4 k-points): 12 s on 4 vCPUs (AMD EPYC).", "Our DFT code, r²SCAN DFPT permittivity and Born charges with their ground state (12 atoms, 36 k-points): 3.0 min on 16 vCPUs (AMD EPYC).", "Our DFT code, r²SCAN DFPT Γ-point phonons with their ground state (12 atoms, 36 k-points): 22 min on 16 vCPUs (AMD EPYC).", "pydefect, finite-size charge corrections, 8 runs: 2 s each on 4 vCPUs, summing to 16 s.", "Our DFT code, HSE06 single point of the perfect supercell for the step to the valence-band top (48 atoms, 1 k-point): 10 s on 16 vCPUs (Intel Xeon).", "Our DFT code, HSE06 single point with band edges for the step to the valence-band top (12 atoms, 100 k-points): 23 s on 16 vCPUs (Intel Xeon).", "Its runs, timed or not, include those on the perfect crystal, and the semilocal search for the defect's structures."]}}